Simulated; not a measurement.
{"formula": "CuZn3InS5", "space_group": "P1", "property": "point defect", "of": {"defect": "In vacancy", "site": ["In", "1a", 0.499, 0.0616, 0.7994]}, "method": {"name": "r²SCAN supercell at one k-point, searched from several starting structures in PBEsol, corrected for its size, and set against HSE06's band edges", "program": "VASP 6.6.1, with our DFT code for the band edges and the permittivity, and pydefect 0.10.1 for the correction"}, "notes": ["At a charge of −1 or above, the vacancy's holes can bond the anions around it in many ways. So further starting structures brought those anions together, or moved one towards the empty site. The most promising new structures, if any, were also relaxed in r²SCAN, and count where it finds them clearly lower. A still lower one isn't ruled out.", "The remaining notes are on the crystal's structure and ground state.", "r²SCAN puts Cu's and Ag's filled d levels too high, so such a compound's gap is typically 0.6 to 1.1 eV too narrow, and can close."], "caution": "Some of these results are doubtful; see the notes after them.", "structure": {"cell": {"a": 6.321, "b": 6.658, "c": 10.172, "alpha": 109.11, "beta": 90.02, "gamma": 89.97}, "sites": [["Cu", "1a", 0, 0, 0], ["Cu", "1a", 0.4993, 0.8712, 0.3973], ["Zn", "1a", 0.0033, 0.2028, 0.4015], ["Zn", "1a", 0.4972, 0.265, 0.2067], ["Zn", "1a", 0.496, 0.4629, 0.5892], ["Zn", "1a", 0.4987, 0.6697, 0.0017], ["Zn", "1a", 0.9903, 0.4022, 0.7944], ["Zn", "1a", 0.9972, 0.7995, 0.598], ["In", "1a", 0.499, 0.0616, 0.7994], ["In", "1a", 0.9978, 0.5984, 0.1997], ["S", "1a", 0.3627, 0.9988, 0.0099], ["S", "1a", 0.3657, 0.4143, 0.7971], ["S", "1a", 0.3674, 0.7907, 0.5868], ["S", "1a", 0.3694, 0.1957, 0.3999], ["S", "1a", 0.3907, 0.6001, 0.2006], ["S", "1a", 0.8624, 0.88, 0.4077], ["S", "1a", 0.8675, 0.2478, 0.1984], ["S", "1a", 0.8677, 0.6714, 0.9895], ["S", "1a", 0.8672, 0.4698, 0.5974], ["S", "1a", 0.8913, 0.0678, 0.8014]], "relaxed_in": "r²SCAN", "starting_structure": "a calculated one from the Materials Project"}, "values": {"host_band_gap_eV": 2.18, "stable_charges": [1, -2, -3], "further_charges_may_be_stable": true, "transition_levels": [{"charges": "+1/-2", "above_valence_band_eV": 0.51, "below_conduction_band_eV": 1.67}, {"charges": "-2/-3", "above_valence_band_eV": 1.69, "below_conduction_band_eV": 0.49}], "formation_energy_with_fermi_level_at_valence_band_top_eV": {"+1": 2.4, "0": 3.19, "-1": 3.46, "-2": 3.94, "-3": 5.63}, "formation_energy_with_fermi_level_in_mid_gap_eV": 1.76, "growth_for_these_energies": {"favours_the_defect": "most", "chemical_potentials_from_elements_at_0_K_eV": {"In": -1.86}, "in_equilibrium_with": ["the phases into which the crystal would decompose, in its place", "solid CuInS₂ from the Materials Project", "solid Cu₂InS₃ from Alexandria", "solid CuIn₅S₈ from the Materials Project"]}, "opposite_growth": {"chemical_potentials_from_elements_at_0_K_eV": {"In": -0.25}, "in_equilibrium_with": ["the phases into which the crystal would decompose, in its place", "elemental Cu", "solid CuInS₂ from the Materials Project", "solid InS from the Materials Project"], "adds_to_formation_energy_eV": 1.62}, "unpaired_electrons": {"+1": 0, "-2": 1, "-3": 0}, "capture_of_a_carrier": {"charge_before": 1, "captures": "electron", "zero_phonon_line_eV": 1.39, "relaxation_energy_eV": 1.29, "mean_phonon_energy_meV": null, "huang_rhys_factor": null, "classical_barrier_to_nonradiative_capture_eV": null, "emission_peak_if_radiative_eV": null, "emission_width_at_300_K_eV": null}}, "ground_state": {"method": "r²SCAN", "program": "our DFT code", "energy_above_hull_meV_per_atom": 11, "magnetic_order": "none"}, "notes_on_the_results": {"notes": ["Charges from +1 to −3 were calculated, in a supercell of 80 atoms whose images lie 12.0 Å apart. There, at one mean-value k-point, away from Γ, VASP relaxed 39 defect structures with PBEsol, and then, with r²SCAN, the best at each charge that the defect held. A relaxation stops, often at its first step in the second functional, once it is predicted to gain under 4 meV more in the first or 8 meV in the second, and that gain is counted. One that runs out of steps may have up to 50 meV left. The size correction (after Kumagai and Oba) uses a static permittivity of 8.9 to 9.6 by axis. Of two sites it is on the one that is lowest at a charge of −3, by 0.39 eV in PBEsol. Its other charges were started only there, and on another site its levels may differ.", "Aligned by the mean electrostatic potential, HSE06's valence-band top lies 0.68 eV below r²SCAN's, and its conduction-band bottom 0.17 eV above r²SCAN's, whose gap is 1.33 eV with the supercell's settings. Unless it is said below, a deep level stays put while those edges move, so its depth changes by that edge's shift.", "The level (+1/−2) takes more than one electron at once (negative U), and there the charge 0 lies 0.27 eV higher and −1 lies 0.03 eV higher.", "At a charge of −3, its 4 nearest S (at first 2.46 to 2.50 Å away) move about 0.15 Å inwards. At a charge of −2, with one unpaired electron and 68% of the atoms' spin on three Cu and two S, its 4 nearest S (at first 2.46 to 2.50 Å away) move about 0.15 Å inwards. At a charge of +1, one S atom nearby moves 2.3 Å, into the empty site, and then has 2 S at 2.12 Å.", "At a charge of −1 it or the atoms near it can rearrange, but the best such structure that was found misses being stable by 0.03 eV where it comes nearest: one S atom nearby moves 1.0 Å towards the site, and then has 1 S at 2.14 Å and 2 Zn at 2.37 Å, while one other S atom moves 0.9 Å towards the site.", "These energies put the crystal 11 meV per atom above its competing phases of other formulas, which is within the functional's error, so it is taken as level with them, which narrows the chemical potentials' range or fixes them.", "At a charge of +1 the defect can capture an electron from the conduction-band bottom, which frees 1.39 eV. The atoms then rearrange, by 16.8 amu^½ Å in mass-weighted distance, and give 1.29 eV to phonons, so the emission peaks at 0.11 eV. Of that relaxation, 0.08 eV is the correction for the cell's size, mostly for the ions' polarisation beyond it. The motion and its forces are only those within the cell. An atom moves by 1.5 Å or more, so that distance is too long if a like site lies nearer. By the forces that set off that motion, the phonons' mean energy is 23 meV, and so the Huang–Rhys factor is 56. That makes the band 0.40 eV wide at half its height in the cold, and 0.63 eV at 300 K. The two states' parabolas cross 0.00 eV up, which is the classical barrier to capture without light. Any error in HSE06's gap passes into these energies. This capture is at the level (+1/0), 0.79 eV above the valence-band top and 1.39 eV below the conduction-band bottom. That isn't among the levels above, since the state at a charge of 0 misses being stable by 0.27 eV where it comes nearest. In that state, with one unpaired electron and 59% of the atoms' spin on three Cu and one S, one S atom nearby moves 1.0 Å towards the site, and then has 1 S at 2.13 Å, 1 Cu at 2.29 Å and 1 Zn at 2.35 Å, while one other S atom moves 0.9 Å towards the site. One pair of parabolas doesn't describe so long a move, so the phonons' energy, the Huang–Rhys factor and the barrier can't be trusted. By these energies so much of what the capture frees goes to phonons that it would hardly give light, so its peak and width are only for information. In our tests in GaN, this method's emission peaks were 0.15 to 0.9 eV too low.", "With the Fermi level at the conduction-band bottom, Zn on In's site and a distant vacancy of Zn together cost 1.7 eV less, so there this vacancy may turn into such a pair.", "With the Fermi level less than 0.30 eV below the conduction-band bottom its energy is below zero, so it would form until it had pushed the Fermi level back.", "The size correction reaches 2.3 eV, so the energy at a charge of −3 is less sure. The depth of the level (−2/−3) is nearly all the valence-band top's move to HSE06's and the size correction, so it may in truth be shallow. Only the nearest neighbours are listed, so longer bonds may be left out."], "on_the_method": {"known_error": "This sort of defect wasn't checked systematically, but donors' levels deeper than 0.1 eV were 0.4 eV from measured ones on average, and anion vacancies' 0.6 eV; formation energies were 0.5 eV off for Schottky and Frenkel pairs, nearly all in halides, and a like calculation of neutral oxygen vacancies was 0.8 eV off."}}, "run_times": {"this_property": ["Our DFT code, r²SCAN single point (20 atoms, 24 k-points): 15 s on 4 vCPUs (AMD EPYC 9R45).", "Our DFT code, HSE06 single point (20 atoms, 36 k-points): 3.3 min on 32 vCPUs (AMD EPYC).", "Our DFT code, r²SCAN single point with band energies (20 atoms, 75 k-points, bands at 4 k-points): 21 s on 16 vCPUs (AMD EPYC).", "Our DFT code, r²SCAN DFPT Γ-point phonons, permittivity and Born charges with their ground state (20 atoms, 60 k-points, further k-points of its own for the field's response): 7.4 min on 16 vCPUs (AMD EPYC).", "pydefect, finite-size charge corrections, 51 runs: 2 to 5 s each on 4 vCPUs, summing to 2.1 min.", "Its runs, timed or not, include those on the perfect crystal, and any on an element, but not those behind its hull of competing phases."]}}